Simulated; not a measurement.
{"formula": "FeAuSn2", "space_group": "P-3m1", "property": "optical response and colour of a metal", "method": {"name": "r²SCAN", "program": "dft", "known_error": "In our tests on 21 metals, its reflectance near 633 nm missed the measured one by 4 percentage points in the median, but by 19 to 28 in copper, TiN and AuAl₂, and in an earlier test by 38 in VN."}, "notes": ["The spectrum is that of independent particles, without local fields or spin–orbit coupling. The free electrons' damping isn't calculated, but taken as 0.1 eV. The transitions between bands are smeared by 0.1 eV, and their lifetimes, which would smooth peaks and dips, are left out.", "A reflectance is a flat surface's at normal incidence, and the colour is that of its mirror reflection in daylight. They and ε are means over polarisations. The film is free-standing and has that mean ε, and the sunlight is AM1.5G. The sphere is far smaller than the wavelength, and a value for a range is a mean over photon energy.", "The lowest plasmon is taken as the first energy at which ε₁ rises through zero with an ε₂ under 2, or under 5 if that zero is sharp. The strongest peak of energy loss can lie far higher. Over 8 eV ε₁ often grazes zero, so the plasmon can be many eV wide, and another zero could have counted. Its energy hasn't been tested against measurement.", "The remaining notes are on the crystal's structure and ground state.", "r²SCAN puts the magnetic metals Cr, Fe and Co too low in energy beside many of their compounds, so one that has been made can seem unstable, most of all where that element is among its competing phases. r²SCAN puts grey tin, the reference for Sn, about 0.1 eV per atom too far below white tin, the metal (against the real difference in Mehl et al., arXiv:2010.07168). So a metal's formation energy can be about 0.1 eV too high for each Sn atom, as our fit to measured intermetallics also finds, with a wide scatter. That changes its energy above the hull only where elemental Sn is a competing phase.", "A non-collinear magnetic order, of which none was calculated, may be lower.", "r²SCAN can give a metal moments that are too large, or that the real one lacks, and can choose the wrong order."], "caution": "Some of these results are doubtful; see the notes after them.", "values": {"unscreened_plasma_energy_of_free_electrons_eV": 5.29, "polarisation_of_plasmon_and_onset": "across c", "lowest_plasmon_eV": 14.05, "interband_onset_eV": null, "reflectance_percent": {"450 nm": 63, "550 nm": 63, "633 nm": 64, "650 nm": 64}, "permittivity_at_633_nm": {"ε1": -8.9, "ε2": 27}, "interband_ε2": {"0.5 eV": 72, "0.75 eV": 49, "1 eV": 37, "1.25 eV": 37, "1.5 eV": 33, "2 eV": 26, "3 eV": 15, "5 eV": 4.9}, "plasmonic_quality_−ε1/ε2_at_633_nm": 0.33, "colour_CIELAB": {"L*": 84, "a*": 1, "b*": 1, "C*": 1}, "sunlight_absorbed_by_an_opaque_piece_percent": 33, "daylight_through_a_10_nm_film_percent": 17, "width_of_hyperbolic_range_eV": null, "absorption_of_a_small_sphere_in_water_um2_per_um3": {"400 to 700 nm": 13, "700 to 1350 nm": 3.9}, "mean_interband_ε2_from_800_to_2500_nm": 43}, "structure": {"cell": {"a": 4.253, "c": 5.281}, "sites": [["Fe", "1a", 0, 0, 0], ["Au", "1b", 0, 0, 0.5], ["Sn", "2d", "1/3", "2/3", 0.2222]], "relaxed_in": "r²SCAN", "starting_structure": "a guess, made by putting other elements into another crystal's structure, and relaxing or resizing it with learned potentials"}, "ground_state": {"method": "r²SCAN", "program": "dft", "energy_above_hull_meV_per_atom": 94, "magnetic_order": "antiferromagnetic"}, "notes_on_the_results": {"notes": ["The free electrons' plasma energy is 5.29 eV (5.8 across c and 4.2 along c). The plasmon is given for light polarised across c, where the crystal conducts best. With the transitions between bands, the lowest plasmon lies at 14.05 eV, where that polarisation's ε₁ rises through zero and ε₂, with the free electrons' part, is 0.90.", "For light polarised across c, the ε₂ of the transitions between bands is already over 1 at 0.3 eV, the lowest energy that is looked at, so no onset is given. A clear window, in which it stays under 1 just above the plasmon, is looked for only where the plasmon lies under 5 eV.", "At 633 nm, depending on the polarisation, the reflectance runs from 61 to 69%, a contrast of 8 points.", "The absorption of a small sphere of it in water has no strong, clear peak between 0.5 and 5 eV, but rises to 113 μm² per μm³ by 5 eV. The sphere's plasmon needs ε₁ near −3.5 and a small ε₂.", "From 1.08 eV to 1.55 eV, ε₁ is negative for one polarisation and positive for another. But to count as hyperbolic it has to be larger in size than ε₂ in both, and no such range is 0.05 eV wide. Within that stretch it comes nearest at 1.28 eV, where ε is −10 + 39i across c and −6.1 + 36i along c.", "r²SCAN puts the filled d bands of Au too high, so any transitions from them begin too low, in a true metal by some tenths of an eV. These are the figures of the magnetic order that is given, and can change much with that order. The plasma energy and colour can be far off if the moments are false. Its magnetic order, with its orbitals, has less symmetry than the structure, and so adds to any difference between polarisations. Domains, or warmth, would average that part out.", "The order of its spins splits polarisations that the structure makes alike, so its contrast between polarisations and any hyperbolic range may owe something to that order, and aren't given as values.", "The remaining notes are on the crystal's structure and ground state.", "In its magnetic order, a distortion strains the crystal by up to 0.9% and shifts atoms by up to 0.02 Å, which is averaged out in the structure that is given."]}, "run_times": {"this_property": ["r²SCAN single point with independent-particle optics (8 atoms, 1,664 k-points, 124 bands, k·p interpolation between the k-points, spin-polarised): 3.0 min on 16 vCPUs (AMD EPYC)."]}}